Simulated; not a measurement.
{"formula": "Cs2SiF6", "space_group": "Fm-3m", "property": "large polarons", "method": {"name": "r²SCAN, by Fröhlich's model and Feynman's solution of it, from the band masses, the Born charges and the vibrations at Γ", "program": "our DFT code", "known_error": "In our tests on six simple semiconductors and halides, the electrons' coupling lay within 20% of the value that follows from measurements in five (listed by Devreese, arXiv:cond-mat/0004497) and was half of it in CuCl (whose measured phonon we took from memory), and holes, edges of d or f bands and compounds of Pb, Bi or Po weren't tested."}, "notes": ["Masses are in electron masses, at the polar phonons' energy from each band edge, and α is the Fröhlich coupling. The model leaves out short-range forces, which can trap a carrier whatever its α.", "The remaining notes are on the crystal's structure and ground state.", "The gap of a halide in r²SCAN is typically 25 to 35% too narrow, by our tests."], "caution": "Some of these results are doubtful; see the notes after them.", "values": {"electron_frohlich_coupling": 5.21, "electron_polaron_binding_meV": 157, "electron_polaron_mass_m_e": 2.3, "hole_frohlich_coupling": 45.0, "hole_polaron_binding_meV": null, "hole_polaron_mass_m_e": null, "mean_longitudinal_polar_phonon_meV": 28}, "structure": {"cell": {"a": 8.885}, "sites": [["Cs", "8c", 0.25, 0.25, 0.25], ["Si", "4a", 0, 0, 0], ["F", "24e", 0.1913, 0, 0]], "relaxed_in": "r²SCAN", "starting_structure": "a measured one from the Crystallography Open Database"}, "ground_state": {"method": "r²SCAN", "program": "our DFT code", "energy_above_hull_meV_per_atom": 0, "magnetic_order": "none"}, "notes_on_the_results": {"notes": ["ε∞ is 1.97 and ε₀ is 4.88, and 1/ε∞ − 1/ε₀, as a mean over directions, is 0.303. The longitudinal polar modes that screen most lie between 17 and 96 meV. One mean stands for them only roughly.", "Electrons, at Γ: the conductivity mass is 0.52, and α uses ⟨√m⟩² = 0.52. Summed over the polar modes, α is 5.21, and with a mean phonon of 28 meV the length √(ħ/2mω) is 16.2 Å. The polaron is bound by 157 meV, and its mass is 2.3.", "Holes, at Γ: the conductivity mass is 36, and α uses ⟨√m⟩² = 39, over 3 bands. Summed over the polar modes, α is 45.01, and with a mean phonon of 28 meV the length √(ħ/2mω) is 1.9 Å. The polaron is bound by 6050 meV, and its mass is 3200000. The bands' mixing, which is left out, would make the polaron heavier. By direction and band, the masses run from about 24 to 120 or more, so one mass stands for them only roughly. The polaron's binding and mass count as no value, since so strongly coupled a carrier may well trap itself and hop, which a large polaron's model doesn't describe.", "The remaining notes are on the crystal's structure and ground state.", "Only estimates put some other structures of this formula higher, so one may still be lower. They rest partly on a stored DFT result in VASP's r²SCAN, shifted by a fit to the scale of our DFT code's r²SCAN, and partly on a structure that a learned potential relaxed, and DFT didn't."]}, "run_times": {"this_property": ["Our DFT code, r²SCAN DFPT Γ-point phonons, permittivity and Born charges with their ground state (9 atoms, 4×4×4 k-mesh, further k-points of its own for the field's response): 34 s on 4 vCPUs (AMD EPYC).", "Our DFT code, r²SCAN single point with band energies (9 atoms, 4×4×4 k-mesh, bands at 49 k-points): 10 s on 4 vCPUs (AMD EPYC).", "Together these used 2.9 vCPU-minutes."]}}